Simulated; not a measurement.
{"formula": "RaAg2GeSe4", "space_group": "I222", "property": "refractive index and optical absorption", "method": {"name": "r²SCAN+rVV10 by independent particles, moved to HSE06's gap, without excitons, local fields, phonons or spin–orbit coupling", "program": "dft", "known_error": "In our tests on 54 crystals with direct gaps over 1.2 eV, it missed the refractive index measured below the gap by 3% on average, while Abbe numbers were about a quarter too high, and absorption near the edge was often only half the measured."}, "notes": ["The onsets share the error of HSE06's gap. In our tests on 80 compounds of Cu or Ag, HSE06 missed the measured gap by 0.35 eV on average, and was usually too narrow.", "Coordinates of k are in the reciprocal axes of the conventional cell.", "The remaining notes are on the crystal's structure and ground state.", "Nearly all the compounds of Ra from which the hull is built are copies of like elements' compounds, so a missing competing phase is likelier than usual.", "r²SCAN+rVV10 puts Cu's and Ag's filled d levels too high, so such a compound's gap is typically 0.6 to 1.1 eV too narrow, and can close."], "caution": "Some of these results are doubtful; see the notes after them.", "structure": {"cell": {"a": 7.008, "b": 7.414, "c": 8.42}, "sites": [["Ag", "4i", 0, 0, 0.3184], ["Ra", "2b", 0.5, 0, 0], ["Ge", "2d", 0, 0.5, 0], ["Se", "8k", 0.1928, 0.3117, 0.8401]], "relaxed_in": "r²SCAN+rVV10", "starting_structure": "a guess, made by putting other elements into another crystal's structure, with its cell estimated from like compounds, by learned potentials and a fit to DFT's volumes"}, "values": {"refractive_index_at_long_wavelengths": 2.59, "electronic_permittivity": 6.69, "refractive_index_at_589_nm": 2.83, "refractive_index_at_589_nm_by_polarisation": {"along a": 2.91, "along b": 2.9, "along c": 2.69}, "birefringence_at_long_wavelengths": 0.16, "birefringence_at_589_nm": 0.213, "abbe_number": null, "onset_of_direct_absorption_at_1_per_μm_eV": 2.42, "onset_above_band_gap_eV": 1.32, "onset_of_direct_absorption_at_10_per_μm_eV": 3.02, "direct_absorption_at_589_nm_per_μm": 0.47, "efficiency_of_an_ideal_solar_cell_0.5_μm_thick_by_direct_absorption_percent": 10.3}, "ground_state": {"method": "r²SCAN+rVV10", "program": "dft", "energy_above_hull_meV_per_atom": 0, "magnetic_order": "none"}, "notes_on_the_results": {"notes": ["Every transition is moved up by 0.55 eV, which makes the least direct gap 1.10 eV, as in HSE06. That is also its band gap.", "The transition across r²SCAN+rVV10's least direct gap, at the zone-boundary point k = (0, 0, 1), is weak: its Kane energy 2|p|²/m is 0.05 eV, as a mean over polarisations (0.00 along a, 0.00 along b and 0.15 along c). The first transition at that point whose mean Kane energy is 1 eV or more lies 1.98 eV higher.", "Direct absorption that is under 1 per μm, but can still matter in a thick piece, begins at the least direct gap of 1.10 eV.", "Some polarisation reaches 1 per μm at 2.16 eV, and at 2.53 eV all of them do, a spread of 0.37 eV. By axis, it is first reached at 2.16 eV along a, 2.50 eV along b and 2.53 eV along c.", "Up to 8 eV, the mean ε₂, smoothed by 0.1 eV, has peaks of 7.8 at 3.8 eV, 7.7 at 4.8 eV and 8.2 at 6.3 eV.", "Light of 589 nm lies above the direct gap, so the index there is the real part of a complex one, which we haven't tested and which can change fast with the wavelength. The mean index rises by 0.2894 from 656 to 486 nm, for an Abbe number of 6.3, which doesn't count, since the crystal absorbs at or near those wavelengths.", "Sunlight (AM1.5G) offers 44.2 mA/cm² above the band gap of 1.10 eV, of which a film 500 nm thick on a mirror, with no reflection at its front, absorbs 14.4. With only the radiative loss of a perfect absorber with that gap, a film's efficiency would be 10.3%."]}, "run_times": {"this_property": ["HSE06 single point with band energies (8 atoms, 4×4×4 k-mesh, bands at 1 k-point): 26 s on 32 vCPUs (Intel Xeon).", "r²SCAN+rVV10 single point with independent-particle optics, 2 runs (8 atoms, 192 k-points): 94 s (1 k-point for the optics, 18 empty bands) and 22 min (45 empty bands, k·p interpolation between the k-points) on 4 vCPUs (Intel Xeon).", "Together these used 1.8 vCPU-hours."]}}